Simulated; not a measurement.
{"material": "amorphous SiO₂/largely crystalline HfO₂ with an oxide layer of 75% Ga and 25% Ba", "family": "dipole layers between amorphous silica and largely crystalline hafnia", "design": {"dopant": "Ga", "codopant": "Ba", "share": 25}, "added_cations_1e14_per_cm2": {"Ba": 1.81, "Ga": 5.44}, "method": "Learned potentials made this structure. NEP89 quenched the two films, and PET-MAD relaxed them, and then, with every mass set to 25 u, melted the middle of the stack at 5000 K, held it at 3200 K for 4.5 ps, cooled it to 1400 K in 9 ps and then to 100 K, and relaxed it. r²SCAN at 500 eV (PAW, Γ point, dipole correction) then relaxed it for up to 12 steps, towards 0.12 eV/Å. Atoms tagged 0 stayed where the potentials put them, and those tagged 2 moved as one body. The undoped stacks' and crystalline oxides' values were calculated beforehand in the DFT code, with the same PAW files. A threshold shift is the vacuum step of a blank, which is the same stack with a layer of HfO₂, less this stack's.", "check_against_measurements": "This method missed its check: for six elements, differences between mean shifts were 0.32 V off, where 0.25 was allowed and predicting no change gives 0.44. That supports a large change's direction, and not its size. The other quantities are unchecked. No measured shift was compared for Ba. No measured shift was compared for Ga.", "limits": "There is no silicon channel, gate metal or fixed charge, and the layer was put at the interface by hand. The potentials have no explicit long-range electrostatics. PET-MAD's energies favour large dipoles more than r²SCAN's do, so it probably exaggerates differences between layers. The slab's free faces can set its gap. The melt's height is fixed by an assumed volume for each oxide, which the added thickness mostly repeats.", "note": "This is one small glass. Its step scatters from glass to glass by 0.6 to 1.2 V, depending on the layer, so only the mean of many is a prediction. A state's shares are as the DFT code divides it among the atoms, and another division would give other shares.", "zero_of_the_shifts": "The blank only adds HfO₂ to HfO₂, which should shift nothing, yet its vacuum step lies 0.26 ± 0.05 V from that of the stack with no layer, for an unknown cause. So the zero of these shifts is unsure by about that much, and those from the blank were mostly more negative than the measured ones.", "threshold_shift_of_all_cells_V": {"mean": -0.39, "standard_error": 0.079, "cells": 128, "mean_from_the_stack_with_no_layer": -0.126}, "r2SCAN": {"vacuum_step_hafnia_less_silica_eV": -0.106, "slab_gap_eV": 4.01, "highest_filled_state_shares": {"O": 0.95, "Si": 0.0, "Hf": 0.04, "Ba": 0.01, "Ga": 0.01}, "lowest_empty_state_shares": {"O": 0.62, "Si": 0.12, "Hf": 0.08, "Ba": 0.02, "Ga": 0.16}, "threshold_shift_V": -1.716, "largest_force_left_eV_per_angstrom": 0.099, "dopants": {"Ba": {"effective_coordination_number": 4.56, "oxygen_bond_angstrom": 2.708, "share_of_its_oxygens_on_Si": 0.25, "share_of_its_oxygens_on_Hf": 0.67}, "Ga": {"effective_coordination_number": 4.3, "oxygen_bond_angstrom": 1.889, "share_of_its_oxygens_on_Si": 0.1, "share_of_its_oxygens_on_Hf": 0.81}}, "Si_O_Si_bridges": 47, "oxygens_on_one_Si": 2, "O_O_bonds": 0}, "structure_from_the_learned_potentials": {"cell_angstrom": [10.5, 10.5, 29.0], "elements": "O O Si O O O O O O Si Si Si Si O O Si O Si O O O Si Si O O Si O O Si O O O O Si O Si Si O O Si O O O O O O O O Si O O O Si O O O O Si Si Si Si O Si Si O O O O O Si O O Hf O O Hf O Hf Hf O O O Hf Hf O O Hf O Hf O Hf O O O Hf O Hf O O O O O Hf O O O O O O O O O O O O O O O O Hf O O Hf Hf O O O Hf O O Hf Hf O O O Hf O O Hf Hf O Hf Hf Hf O O O Ba Ga Ga O O Ga O Ga O Ga O O Ga O O Ba", "tags": "1100100101001000111011101110101010011110011010010110010101100001001110102121212121212111222222121111122122221112111121111112112222112222122121221111111111111111111", "positions_angstrom": [[0.858, 3.188, 12.443], [2.96, 8.952, 12.241], [0.344, 5.976, 6.3], [9.718, 9.804, 5.488], [4.868, 2.261, 10.678], [4.152, 6.838, 7.986], [7.251, 0.693, 5.372], [9.227, 4.493, 11.533], [0.529, 8.757, 7.607], [6.965, 10.125, 11.427], [0.458, 9.596, 8.979], [3.5, 6.407, 6.56], [5.36, 5.742, 11.768], [6.832, 5.11, 6.85], [0.654, 3.058, 8.031], [5.507, 4.121, 6.718], [6.94, 10.259, 9.833], [9.456, 8.527, 11.296], [7.964, 5.568, 9.284], [6.113, 8.684, 7.992], [2.025, 2.342, 10.272], [5.388, 3.595, 9.816], [8.326, 5.645, 10.873], [4.323, 5.068, 6.103], [0.278, 8.921, 12.186], [1.637, 9.642, 11.641], [4.33, 3.842, 15.228], [5.189, 3.599, 8.226], [0.657, 2.096, 9.374], [5.562, 2.706, 5.846], [6.988, 5.822, 11.797], [8.28, 10.356, 7.576], [7.228, 1.121, 11.925], [6.818, 10.139, 8.259], [4.544, 0.043, 5.456], [2.057, 2.247, 11.93], [4.46, 3.548, 13.649], [5.52, 9.718, 12.009], [9.641, 9.159, 9.813], [5.759, 1.071, 6.01], [3.595, 9.379, 7.607], [4.335, 8.637, 9.959], [6.874, 3.411, 10.585], [9.48, 6.137, 7.229], [3.267, 2.72, 12.899], [8.721, 3.647, 7.58], [3.735, 7.748, 5.598], [1.679, 9.406, 10.043], [0.486, 8.895, 5.973], [9.947, 2.222, 10.509], [9.26, 6.944, 11.167], [1.92, 6.02, 6.777], [4.563, 8.34, 8.411], [9.027, 2.624, 13.326], [1.916, 9.595, 5.528], [4.837, 5.012, 10.408], [0.292, 7.362, 5.403], [4.4, 8.656, 11.565], [6.222, 2.332, 11.677], [8.717, 0.44, 6.104], [3.476, 9.358, 5.978], [0.119, 4.393, 5.821], [10.071, 3.192, 6.815], [9.811, 3.05, 11.972], [9.642, 1.796, 6.103], [0.574, 0.648, 8.603], [4.845, 7.211, 12.002], [1.715, 0.663, 12.22], [5.822, 2.779, 13.175], [8.234, 5.179, 7.717], [8.124, 9.15, 11.949], [5.866, 0.78, 7.606], [6.655, 5.86, 22.101], [8.246, 8.084, 17.915], [4.906, 6.973, 21.81], [5.953, 8.468, 15.777], [6.654, 4.487, 23.573], [4.78, 4.205, 19.572], [1.408, 3.196, 23.201], [6.619, 8.167, 19.834], [3.157, 4.487, 23.572], [6.64, 0.277, 19.785], [8.407, 8.446, 23.197], [3.265, 1.716, 18.231], [1.409, 9.702, 21.614], [10.089, 8.333, 19.858], [6.664, 6.708, 18.393], [2.758, 1.604, 16.152], [3.155, 5.86, 22.098], [3.156, 9.737, 23.573], [10.156, 0.613, 22.097], [10.156, 4.49, 23.574], [3.156, 2.046, 23.628], [6.656, 7.296, 23.626], [1.241, 9.63, 19.374], [1.408, 4.451, 21.617], [10.035, 6.992, 18.322], [10.186, 5.653, 19.979], [4.763, 5.556, 18.024], [5.25, 8.151, 17.734], [2.982, 8.432, 19.073], [8.404, 4.451, 21.618], [8.407, 3.196, 23.2], [10.247, 2.408, 16.38], [10.156, 2.048, 23.625], [3.155, 7.296, 23.623], [4.906, 1.725, 21.81], [10.156, 7.299, 23.625], [10.341, 3.237, 19.57], [3.116, 6.588, 16.291], [7.878, 8.069, 15.035], [8.405, 9.701, 21.613], [9.695, 0.094, 15.01], [1.413, 6.05, 18.119], [10.035, 0.379, 19.997], [5.22, 2.781, 18.245], [8.406, 6.976, 21.809], [3.209, 5.67, 19.953], [6.597, 5.312, 19.928], [6.747, 1.41, 17.598], [3.236, 0.306, 19.917], [4.795, 0.341, 17.82], [9.957, 1.736, 18.338], [6.656, 0.61, 22.1], [1.347, 0.843, 18.274], [3.128, 3.063, 19.882], [10.156, 9.739, 23.566], [1.407, 8.446, 23.197], [4.906, 9.698, 21.616], [1.408, 1.728, 21.81], [8.315, 9.463, 19.568], [1.491, 4.401, 19.496], [4.907, 4.449, 21.615], [6.657, 2.046, 23.626], [6.657, 9.737, 23.572], [4.907, 8.444, 23.199], [8.437, 5.572, 18.104], [8.406, 1.727, 21.809], [3.156, 0.611, 22.101], [8.908, 9.273, 16.211], [1.406, 6.976, 21.808], [4.9, 9.523, 19.361], [10.155, 5.862, 22.101], [4.907, 3.195, 23.199], [7.494, 2.254, 15.964], [10.271, 6.839, 16.156], [6.194, 6.32, 16.049], [8.463, 5.428, 14.996], [4.596, 5.42, 16.088], [8.624, 4.291, 19.585], [8.044, 2.675, 18.735], [0.392, 8.914, 17.57], [9.006, 1.795, 15.014], [8.627, 0.237, 17.902], [3.235, 6.808, 18.283], [2.065, 3.511, 17.75], [1.366, 5.922, 16.146], [1.179, 4.479, 15.114], [6.961, 10.108, 16.346], [1.535, 2.957, 16.037], [4.68, 5.025, 13.03], [4.465, 8.935, 14.77], [2.23, 9.781, 15.344]]}, "structure_after_r2SCAN": {"cell_angstrom": [10.5, 10.5, 29.0], "elements": "O O Si O O O O O O Si Si Si Si O O Si O Si O O O Si Si O O Si O O Si O O O O Si O Si Si O O Si O O O O O O O O Si O O O Si O O O O Si Si Si Si O Si Si O O O O O Si O O Hf O O Hf O Hf Hf O O O Hf Hf O O Hf O Hf O Hf O O O Hf O Hf O O O O O Hf O O O O O O O O O O O O O O O O Hf O O Hf Hf O O O Hf O O Hf Hf O O O Hf O O Hf Hf O Hf Hf Hf O O O Ba Ga Ga O O Ga O Ga O Ga O O Ga O O Ba", "tags": "1100100101001000111011101110101010011110011010010110010101100001001110102121212121212111222222121111122122221112111121111112112222112222122121221111111111111111111", "positions_angstrom": [[0.994, 3.167, 12.266], [2.952, 8.835, 12.196], [0.344, 5.976, 6.3], [9.718, 9.804, 5.488], [5.012, 2.167, 10.595], [4.152, 6.838, 7.986], [7.251, 0.693, 5.372], [9.334, 4.477, 11.47], [0.529, 8.757, 7.607], [6.971, 10.103, 11.413], [0.458, 9.596, 8.979], [3.5, 6.407, 6.56], [5.402, 5.674, 11.778], [6.832, 5.11, 6.85], [0.654, 3.058, 8.031], [5.507, 4.121, 6.718], [6.958, 10.27, 9.824], [9.445, 8.492, 11.276], [7.951, 5.562, 9.276], [6.113, 8.684, 7.992], [2.126, 2.268, 10.145], [5.472, 3.537, 9.785], [8.348, 5.588, 10.862], [4.323, 5.068, 6.103], [0.291, 8.845, 12.14], [1.649, 9.559, 11.588], [4.368, 3.552, 15.074], [5.189, 3.599, 8.226], [0.715, 2.08, 9.329], [5.562, 2.706, 5.846], [7.036, 5.636, 11.843], [8.28, 10.356, 7.576], [7.323, 1.077, 11.929], [6.818, 10.139, 8.259], [4.544, 0.043, 5.456], [2.146, 2.157, 11.791], [4.507, 3.45, 13.49], [5.498, 9.773, 11.963], [9.64, 9.166, 9.809], [5.759, 1.071, 6.01], [3.595, 9.379, 7.607], [4.337, 8.637, 9.958], [7.008, 3.343, 10.44], [9.48, 6.137, 7.229], [3.41, 2.561, 12.7], [8.721, 3.647, 7.58], [3.735, 7.748, 5.598], [1.693, 9.338, 9.993], [0.486, 8.895, 5.973], [10.004, 2.2, 10.431], [9.235, 6.919, 11.115], [1.92, 6.02, 6.777], [4.563, 8.34, 8.411], [9.158, 2.534, 13.175], [1.916, 9.595, 5.528], [4.905, 4.916, 10.428], [0.292, 7.362, 5.403], [4.44, 8.624, 11.577], [6.374, 2.299, 11.569], [8.717, 0.44, 6.104], [3.476, 9.358, 5.978], [0.119, 4.393, 5.821], [10.071, 3.192, 6.815], [9.935, 3.028, 11.866], [9.642, 1.796, 6.103], [0.574, 0.648, 8.603], [5.025, 7.192, 11.879], [1.732, 0.597, 12.1], [5.969, 2.91, 13.0], [8.234, 5.179, 7.717], [8.098, 9.091, 11.917], [5.866, 0.78, 7.606], [6.699, 5.413, 21.687], [8.298, 7.683, 17.497], [4.95, 6.527, 21.396], [6.082, 8.111, 15.388], [6.698, 4.04, 23.159], [4.822, 3.803, 19.165], [1.452, 2.75, 22.787], [6.687, 7.75, 19.446], [3.201, 4.041, 23.158], [6.69, -0.14, 19.351], [8.451, 8.0, 22.783], [3.325, 1.317, 17.845], [1.453, 9.255, 21.2], [10.141, 7.904, 19.436], [6.717, 6.323, 17.999], [2.834, 1.212, 15.762], [3.199, 5.413, 21.685], [3.2, 9.29, 23.159], [10.2, 0.167, 21.683], [10.2, 4.043, 23.16], [3.2, 1.6, 23.214], [6.7, 6.85, 23.212], [1.281, 9.215, 18.976], [1.452, 4.004, 21.203], [10.069, 6.566, 17.903], [10.21, 5.222, 19.555], [4.784, 5.224, 17.664], [5.334, 7.805, 17.334], [3.022, 8.041, 18.658], [8.448, 4.005, 21.204], [8.451, 2.749, 22.787], [10.334, 2.091, 16.037], [10.2, 1.601, 23.211], [3.199, 6.849, 23.21], [4.95, 1.278, 21.397], [10.2, 6.852, 23.211], [10.396, 2.806, 19.189], [3.14, 6.337, 15.928], [7.984, 7.716, 14.643], [8.449, 9.254, 21.199], [9.746, -0.219, 14.636], [1.452, 5.631, 17.72], [10.093, -0.048, 19.588], [5.278, 2.382, 17.858], [8.45, 6.529, 21.396], [3.23, 5.254, 19.559], [6.649, 4.883, 19.507], [6.797, 1.02, 17.21], [3.289, -0.112, 19.51], [4.832, -0.06, 17.402], [10.035, 1.325, 17.952], [6.7, 0.164, 21.687], [1.41, 0.407, 17.853], [3.181, 2.648, 19.489], [10.2, 9.293, 23.153], [1.451, 8.0, 22.783], [4.95, 9.251, 21.202], [1.452, 1.281, 21.396], [8.374, 9.047, 19.156], [1.53, 3.971, 19.101], [4.951, 4.002, 21.201], [6.701, 1.6, 23.213], [6.701, 9.291, 23.158], [4.951, 7.997, 22.786], [8.475, 5.153, 17.678], [8.45, 1.28, 21.396], [3.2, 0.164, 21.687], [9.014, 8.912, 15.824], [1.45, 6.53, 21.395], [4.958, 9.127, 18.95], [10.199, 5.415, 21.687], [4.951, 2.748, 22.785], [7.544, 1.92, 15.607], [10.323, 6.42, 15.76], [6.278, 5.976, 15.719], [8.468, 4.98, 14.719], [4.626, 5.203, 15.759], [8.663, 3.872, 19.176], [8.106, 2.255, 18.345], [0.423, 8.51, 17.151], [9.083, 1.477, 14.727], [8.703, -0.155, 17.505], [3.228, 6.395, 17.943], [2.139, 3.11, 17.372], [1.434, 5.561, 15.748], [1.379, 4.112, 14.731], [7.045, 9.761, 15.946], [1.636, 2.582, 15.657], [4.593, 5.018, 13.016], [4.619, 8.549, 14.324], [2.414, 9.305, 15.162]]}, "run_times": ["melt and quench of 2 cells with the learned potential PET-MAD, 64 runs (163 atoms): 2,168 to 7,586 s each on 4 vCPUs (AMD EPYC, Intel Xeon).", "r²SCAN relaxation, 128 runs (163 atoms): 116 to 710 s each on 16 vCPUs (AMD EPYC, Intel Xeon).", "HSE06 single point, 4 runs (163 atoms): 454 to 679 s each on 16 vCPUs (AMD EPYC)."]}